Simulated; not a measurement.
{"formula": "NiV2S4", "space_group": "C2/m", "property": "electron–phonon coupling and superconductivity", "method": {"name": "An attempt at harmonic phonons and their coupling to the electrons by linear response in r²SCAN, without spin–orbit coupling, and then at the isotropic Eliashberg equations, with an assumed μ* of 0.13, the conventional value (arXiv:cond-mat/9604124), which we take at the phonons' root mean square energy", "program": "dft", "known_error": "In our tests on 39 superconductors it gave 0.3 to 5.5 times the measured transition temperature, and typically 1.3 times, on 20 its λ was typically 1.5 times the value inferred from experiment, and a few metals that hardly superconduct, or don't, got transitions of up to 12 K."}, "notes": ["The DFT code relaxed the crystal again in r²SCAN, where its volume is 8.4% smaller, its cell's proportions change by 6% and its atoms move by up to 0.12 Å. Linear response gave its harmonic phonons and their coupling to the electrons, on a mesh that stands for a supercell 13 Å wide. The electrons' smearing of 0.4 eV, with which the phonons were calculated, can hide a weak charge-density wave. For the sums over the Fermi surface, the phonons and their coupling were interpolated onto a much denser mesh.", "Spin fluctuations are left out, and if they are strong here they would lower the transition, or remove it.", "In our test, V and two compounds of Ni got three to five times their measured transitions, and other crystals that are rich in V, Cr or Ni may too.", "The remaining notes are on the crystal's structure and ground state.", "Without a U, r²SCAN can turn an insulating sulfide or selenide with moments into a metal, as r²SCAN did GaV₄S₈ in our tests, though most such metals had no gap in HSE06 either.", "r²SCAN can give a metal moments that are too large, or that the real one lacks, and can choose the wrong order."], "structure": {"cell": {"a": 12.39, "b": 3.44, "c": 5.863, "beta": 115.76}, "sites": [["Ni", "2a", 0, 0, 0], ["V", "4i", 0.2623, 0, 0.2965], ["S", "4i", 0.1158, 0, 0.4477], ["S", "4i", 0.3655, 0, 0.0216]], "relaxed_in": "r²SCAN", "starting_structure": "a calculated one from the Materials Project"}, "values": {"electron_phonon_coupling_lambda": null, "superconducting_temperature_K": null}, "ground_state": {"method": "r²SCAN", "program": "dft", "energy_above_hull_meV_per_atom": 10, "magnetic_order": "ferrimagnetic"}, "notes_on_the_results": {"notes": ["No value is given. The ground state has moments, which a run in PBEsol didn't keep, and this calculation is of the crystal without them.", "The run for the linear response has 3.2 times as many states at the Fermi level as the ground state's, so its coupling could be that of another state. Relaxed again, its volume is 8.4% smaller, its cell's proportions change by 6% and its atoms move by up to 0.12 Å. The run's numbers follow all the same. They may be far off.", "Coupling: λ = 0.74, with 0.68 states per eV per atom at r²SCAN's Fermi level. The phonons that couple have a logarithmic mean of 21.2 meV and a root mean square of 25.6 meV, so λ⟨ω²⟩ = 483 meV². That product goes inversely as the mass of the atoms that move, so it weighs light atoms most, and compares the strength of scattering only between crystals of like masses. The highest phonon is 55.8 meV.", "Phonons under 18.6 meV give half of λ. By wavevector, the 33% of the zone that couples most strongly gives half. The three lowest of the 21 branches give 25%. By the atoms that move, Ni gives 0.18, V gives 0.25 and S gives 0.30.", "Transition: the isotropic Eliashberg equations give 7.1 K with an assumed repulsion of μ* = 0.13 at the phonons' root mean square energy, 9.3 K with 0.10 and 5.1 K with 0.16. McMillan's formula gives 7.6 K, and Allen and Dynes's 7.9 K.", "The anisotropic equations, which let the gap vary over the Fermi surface as it can in a clean crystal, and follow the density of states away from the Fermi level, give 8.3 K. At a quarter of that temperature, the middle 90% of the states at the Fermi level have gaps of 0.80 to 1.53 meV, a spread of 59% of their mean.", "The coupling makes the electrons 1 + λ = 1.74 times as heavy, and with that their heat capacity over the temperature is γ = 19.61 mJ/(mol K²) per formula unit. The bands alone give a plasma energy of E = 2.4 eV and a Fermi speed of v = 0.22 × 10⁶ m/s, in the mean over directions. Without defects, the London penetration depth is then ħc√(1 + λ)/E = 108 nm. Mitrović's fit gives a superconducting gap of Δ = 1.11 meV for the isotropic transition, and so a coherence length of ħv/(πΔ(1 + λ)) = 23.9 nm.", "With an eighth of the points on the mesh for the Fermi surface, λ comes out within 1%, and the transition 0.1 K higher. The density of states on the mesh for the Fermi surface is 3% above the converged one, so λ is probably about as much too high. The figure that is given for the states at the Fermi level is the converged one, and not the mesh's. The phonons' own mesh wasn't refined. At q = (0, 0, 0.5), q = (0.5, 0.5, 0) and q = (1, 0, −0.5) in the reciprocal axes of the cell that is given, where a distortion would double the primitive cell, the phonons are merely interpolated, so an instability there could be missed."]}, "run_times": {"this_property": ["r²SCAN single point (7 atoms, 80 k-points): 7 s on 4 vCPUs (AMD EPYC).", "r²SCAN single point (7 atoms, 960 k-points): 10 s on 16 vCPUs (AMD EPYC).", "r²SCAN relaxation, 2 runs (7 atoms, 384 k-points): 7 s (7 steps) and 9 s (2 steps) on 16 vCPUs (AMD EPYC).", "r²SCAN DFPT electron–phonon coupling with its ground state, Boltzmann resistivity and Eliashberg equations (7 atoms, 432 k-points, 16-point q-mesh, 8,192-point fine k- and q-mesh): 47 min on 60 vCPUs (Intel Xeon).", "Together these used 47 vCPU-hours."]}}